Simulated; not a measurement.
{"formula": "C13H18N2OS", "space_group": "Cc", "property": "band gap under pressure", "method": {"name": "r²SCAN+rVV10, from cells of slightly less and more volume with the shape and atoms relaxed, at 0 K", "program": "dft", "known_error": "In our tests of r²SCAN on nine mostly stiff crystals without moments, the gap's dE/d ln V was on average 1.0 eV from the measured one and its dE/dP 7 meV per GPa, though a soft crystal's error per GPa can be many times that."}, "notes": ["Its molecules, chains or layers are only weakly bound to one another, so the modulus, and any slope per GPa, is rough.", "The remaining notes are on the crystal's structure and ground state.", "In a crystal of molecules, the gap in r²SCAN+rVV10 was typically 35 to 45% narrower than by G₀W₀ in our tests."], "caution": "Some of these results are doubtful; see the notes after them.", "structure": {"cell": {"a": 10.325, "b": 14.344, "c": 8.88, "beta": 111.81}, "sites": [["C", "4a", 0, 0.0125, 0], ["C", "4a", 0.0083, 0.3075, 0.4409], ["C", "4a", 0.0234, 0.1075, 0.9846], ["C", "4a", 0.0859, 0.0347, 0.6376], ["C", "4a", 0.0933, 0.3092, 0.7463], ["C", "4a", 0.128, 0.1541, 0.1066], ["C", "4a", 0.1377, 0.3628, 0.4521], ["C", "4a", 0.1902, 0.0117, 0.2617], ["C", "4a", 0.2106, 0.1069, 0.2472], ["C", "4a", 0.2561, 0.3449, 0.614], ["C", "4a", 0.2953, 0.4089, 0.8883], ["C", "4a", 0.3943, 0.1117, 0.5051], ["C", "4a", 0.4706, 0.1733, 0.0884], ["H", "4a", 0.0285, 0.2326, 0.4344], ["H", "4a", 0.0675, 0.3277, 0.8504], ["H", "4a", 0.0699, 0.1084, 0.6487], ["H", "4a", 0.1148, 0.4376, 0.4405], ["H", "4a", 0.1225, 0.2351, 0.758], ["H", "4a", 0.1481, 0.2275, 0.0952], ["H", "4a", 0.1741, 0.343, 0.3553], ["H", "4a", 0.2526, 0.027, 0.8688], ["H", "4a", 0.2851, 0.2708, 0.6205], ["H", "4a", 0.3322, 0.0805, 0.5687], ["H", "4a", 0.3481, 0.3852, 0.6251], ["H", "4a", 0.372, 0.4957, 0.7604], ["H", "4a", 0.3837, 0.217, 0.0871], ["H", "4a", 0.4203, 0.175, 0.8297], ["H", "4a", 0.4569, 0.0578, 0.4768], ["H", "4a", 0.438, 0.1004, 0.0875], ["H", "4a", 0.4643, 0.1643, 0.5812], ["H", "4a", 0.4579, 0.3551, 0.377], ["O", "4a", 0.3078, 0.1591, 0.3624], ["N", "4a", 0.2144, 0.3637, 0.7522], ["N", "4a", 0.3947, 0.4662, 0.8729], ["S", "4a", 0.2704, 0.3966, 0.0658]], "relaxed_in": "r²SCAN+rVV10", "starting_structure": "a measured one from the Crystallography Open Database"}, "values": {"gap_slope_with_pressure_meV_per_GPa": 7.3, "gap_slope_with_log_volume_eV": -0.08, "least_direct_gap_slope_with_log_volume_eV": 0.03, "hydrostatic_bulk_modulus_GPa": 11.6}, "ground_state": {"method": "r²SCAN+rVV10", "program": "dft", "energy_above_hull_meV_per_atom": 157, "band_gap_eV": 3.38, "magnetic_order": "none"}, "notes_on_the_results": {"notes": ["With 2% less and more volume (steps of 0.02 in ln V), and the shape and atoms relaxed, the pressure changes by +0.25 and −0.21 GPa, which is a bulk modulus of 11.6 GPa. Each 1% of volume changes a by 0.26%, b by 0.43% and c by 0.42%, and the angles too.", "The r²SCAN+rVV10 gap changes by +1 meV when squeezed and by −2 meV when stretched, so dE/d ln V is −0.08 eV and dE/dP is 7.3 meV per GPa.", "The least direct gap changes by −1 meV when squeezed and by 0 meV when stretched, so its dE/d ln V is 0.03 eV and its dE/dP is −2.5 meV per GPa.", "A slope of under 1 eV in the volume is within the method's error, so even its sign is unsure."]}, "run_times": {"this_property": ["r²SCAN+rVV10 relaxation in a fixed cell, 9 runs (70 atoms, 84 k-points): from 58 s (1 step) to 7.2 min (9 steps) on 16 vCPUs (Intel Xeon), summing to 28 min.", "r²SCAN+rVV10 single point with band energies, 3 runs (70 atoms, 3×3×3 k-mesh, bands at 38 k-points): 28 to 45 s each on 16 vCPUs (Intel Xeon), summing to 1.8 min.", "Together these used 8.0 vCPU-hours."]}}